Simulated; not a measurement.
{"formula": "Sr2IBr3", "space_group": "R-3m", "property": "one free layer's structure and bands, and the energy to peel it off the crystal", "method": {"name": "r²SCAN+rVV10, with HSE06 for the gap that is marked so", "program": "dft", "known_error": "In our tests its exfoliation energies lay within the wide scatter of measurements for three crystals and 35% under the one measurement for a fourth, the gaps of 11 monolayers were on average a fifth narrower than tunnelling spectra give on a substrate (which itself narrows them), and the ionisation energies of three dichalcogenides were within 0.15 eV of the usual values on a substrate, so that with the narrow gaps their affinities came out 0.4 to 0.6 eV too large, while wide-gap BN's ionisation energy was 1.5 eV too small. Those tests were all without HSE06."}, "notes": ["The layer's other figures leave out spin–orbit coupling.", "The shortest contact between the crystal's layers is I–Br.", "The layer was relaxed with about 14 Å of vacuum between its images, keeping its symmetry, and wasn't tested for distortions or unstable vibrations. Its cell is converged to about 0.3% by its stress, with any steps made between relaxations in fixed cells.", "The space group and the ground state are the bulk crystal's, as are the sizes of the errors in the later notes, though their warnings about the method hold for the layer too.", "The remaining notes are on the crystal's structure and ground state.", "The gap of a halide in r²SCAN+rVV10 is typically 25 to 35% too narrow, by our tests.", "With spin–orbit coupling a gap in r²SCAN+rVV10 is usually too narrow, so it needn't be nearer the real one than the gap without."], "caution": "Some of these results are doubtful; see the notes after them.", "structure": {"free_layer": {"layer_group_in_its_standard_setting": "p-3m1", "cell": {"a": 9.154, "b": 9.154, "gamma": 120.0}, "columns": ["element", "x", "y", "height_Å"], "atoms": [["Sr", 0.0, 0.0, 0.0], ["Sr", 0.0, 0.5, 0.0], ["Sr", 0.5, 0.0, 0.0], ["Sr", 0.5, 0.5, 0.0], ["I", 0.6667, 0.3333, -1.934], ["I", 0.3333, 0.6667, 1.934], ["Br", 0.1676, 0.3352, -1.534], ["Br", 0.1676, 0.8324, -1.534], ["Br", 0.6648, 0.8324, -1.534], ["Br", 0.3352, 0.1676, 1.534], ["Br", 0.8324, 0.1676, 1.534], ["Br", 0.8324, 0.6648, 1.534]], "relaxed_in": "r²SCAN+rVV10"}, "bulk_crystal": {"cell": {"a": 9.283, "c": 18.686}, "sites": [["Sr", "3a", 0, 0, 0], ["Sr", "9e", 0.5, 0, 0], ["I", "6c", 0, 0, 0.2329], ["Br", "18h", 0.1642, 0.8358, 0.5873]], "relaxed_in": "r²SCAN+rVV10", "starting_structure": "a calculated one from the Alexandria database"}}, "values": {"exfoliation_energy_meV_per_Å2": 9.1, "exfoliation_energy_meV_per_atom": 57, "layer_band_gap_eV": 5.27, "layer_gap_is_direct": true, "layer_valence_top_at": "Γ", "layer_conduction_bottom_at": "Γ", "layer_band_gap_hse06_eV": 5.84, "layer_band_gap_with_spin_orbit_eV": 4.99, "layer_ionisation_energy_eV": 7.55, "layer_electron_affinity_eV": 2.28, "layer_magnetic_order": "none", "layer_thickness_between_outermost_nuclei_Å": 3.87, "layer_strain_when_freed_percent": -1.4, "layer_spacing_in_the_crystal_Å": 6.23, "shortest_contact_between_layers_Å": 3.95}, "ground_state": {"method": "r²SCAN+rVV10", "program": "dft", "energy_above_hull_meV_per_atom": 66, "magnetic_order": "none"}, "notes_on_the_results": {"notes": ["Where the edges lie is less sure than the gap, since other valleys may come close.", "In HSE06, by the DFT code, at the same positions and without spin–orbit coupling, the layer's gap is 5.84 eV, direct or nearly so. The crystal's gap in HSE06 is 5.09 eV.", "In the DFT code's r²SCAN+rVV10, the layer's gap is 4.99 eV with spin–orbit coupling and 5.26 eV without."]}, "run_times": {"this_property": ["r²SCAN+rVV10 single point, 7 runs (12 atoms): from 6 s to 26 s (both of those: 45 k-points) on 4 vCPUs, summing to 85 s.", "r²SCAN+rVV10 single point, 6 runs (12 atoms, 45 k-points): 5 to 8 s each on 16 vCPUs (AMD EPYC), summing to 39 s.", "r²SCAN+rVV10 relaxation in a fixed cell, 3 runs (12 atoms, 9 k-points, cell with vacuum, 5 steps): 9 to 18 s each on 16 vCPUs, summing to 36 s.", "r²SCAN+rVV10 single point with band energies, 4 runs (12 atoms, 9 k-points, cell with vacuum): from 7 s (bands at 16 k-points) to 27 s (bands at 43 k-points) on 16 vCPUs (AMD EPYC), summing to 66 s.", "HSE06 single point with band energies (12 atoms, 4 k-points, bands at 1 k-point, cell with vacuum): 12 s on 32 vCPUs (Intel Xeon).", "HSE06 single point (12 atoms, 16 k-points): 12 s on 16 vCPUs (AMD EPYC).", "r²SCAN+rVV10+SOC single point with band energies, 2 runs (12 atoms, 9 k-points, cell with vacuum): 14 s (bands at 9 k-points) and 32 s (with a search for the band edges over many further k-points) on 16 vCPUs.", "Together these used 65 vCPU-minutes."]}}